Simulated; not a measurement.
{"series": "Zn adatoms on faces of W", "what_changes": "the face", "about": "These values are gathered from the members' own records, and the series may have further members that aren't given here. A pair of members is compared in the methods that have both. The methods disagree on it if two put it in opposite orders, each by more than any stated margin, and it's otherwise too close to tell if one is within that margin. Signs are counted likewise. A percentage is null where the mean size is within the margin. Agreement between methods doesn't show that they're right.", "quantities": [{"quantity": "barrier for hopping, in the easiest direction, in eV", "methods_and_checks": ["Plane-wave PAW in the DFT code. Sites and paths were searched on a learned potential that was corrected to each member's first method, and were converged in every semilocal one, while any hybrid's values are single points. A barrier for hopping is the highest saddle on the lowest route that was found from the adatom's lowest site to a copy of it, less that site's energy. On flat faces, mostly of metals, r²SCAN+rVV10's barriers have a median error of 26% against 87 measurements, which misses our mark of 20%."], "members": [{"member": "W(100)", "note": "Its own record lists a doubt.", "r²SCAN+rVV10": 0.793, "PBEsol": 0.81, "RPBE": 0.576}, {"member": "W(110)", "r²SCAN+rVV10": 0.316, "PBEsol": 0.294, "RPBE": 0.216}, {"member": "W(211)", "note": "Its own record lists a doubt.", "PBEsol": 0.337, "r²SCAN+rVV10": 0.346, "RPBE": 0.272}], "agreement": {"margin": 0.02, "all methods": {"on_each_member's_sign": {"agree": 3, "disagree": 0}, "on_each_pair's_order": {"agree": 3, "disagree": 0}}, "PBEsol against r²SCAN+rVV10": {"on_each_member's_sign": {"agree": 3, "disagree": 0}, "on_each_pair's_order": {"agree": 3, "disagree": 0}, "mean_difference": -0.00467, "mean_absolute_difference_as_percent_of_the_mean_size": 3.3, "mean_absolute_difference_in_changes_between_members_as_percent_of_their_mean_size": 8.2}, "RPBE against r²SCAN+rVV10": {"on_each_member's_sign": {"agree": 3, "disagree": 0}, "on_each_pair's_order": {"agree": 3, "disagree": 0}, "mean_difference": -0.13, "mean_absolute_difference_as_percent_of_the_mean_size": 26.9, "mean_absolute_difference_in_changes_between_members_as_percent_of_their_mean_size": 30.0}}}, {"quantity": "barrier for hopping, in any other direction, in eV", "methods_and_checks": ["Plane-wave PAW in the DFT code. Sites and paths were searched on a learned potential that was corrected to each member's first method, and were converged in every semilocal one, while any hybrid's values are single points. A barrier for hopping is the highest saddle on the lowest route that was found from the adatom's lowest site to a copy of it, less that site's energy. On flat faces, mostly of metals, r²SCAN+rVV10's barriers have a median error of 26% against 87 measurements, which misses our mark of 20%."], "members": [{"member": "W(100)", "note": "Its own record lists a doubt.", "r²SCAN+rVV10": 0.902, "PBEsol": 0.928, "RPBE": 0.612}, {"member": "W(211)", "note": "Its own record lists a doubt.", "PBEsol": 0.981, "r²SCAN+rVV10": 1.0, "RPBE": 0.692}], "agreement": {"margin": 0.02, "all methods": {"on_each_member's_sign": {"agree": 2, "disagree": 0}, "on_each_pair's_order": {"agree": 1, "disagree": 0}}, "PBEsol against r²SCAN+rVV10": {"on_each_member's_sign": {"agree": 2, "disagree": 0}, "on_each_pair's_order": {"agree": 1, "disagree": 0}, "mean_difference": 0.0035, "mean_absolute_difference_as_percent_of_the_mean_size": 2.4, "mean_absolute_difference_in_changes_between_members_as_percent_of_their_mean_size": 45.9}, "RPBE against r²SCAN+rVV10": {"on_each_member's_sign": {"agree": 2, "disagree": 0}, "on_each_pair's_order": {"agree": 1, "disagree": 0}, "mean_difference": -0.299, "mean_absolute_difference_as_percent_of_the_mean_size": 31.4, "mean_absolute_difference_in_changes_between_members_as_percent_of_their_mean_size": 18.4}}}, {"quantity": "adsorption energy, in eV", "methods_and_checks": ["Plane-wave PAW in the DFT code. Sites and paths were searched on a learned potential that was corrected to each member's first method, and were converged in every semilocal one, while any hybrid's values are single points. An adsorption energy is from the clean slab and the free atom, and is negative where the atom binds. Against 26 measured adsorption energies of metal atoms, nearly all on metals, r²SCAN+rVV10's median error is 26% (0.53 eV; always guessing the measured median gives 15%), and it binds too strongly in 21. That misses our mark of 10%."], "members": [{"member": "W(100)", "note": "Its own record lists a doubt.", "r²SCAN+rVV10": -2.544, "PBEsol": -2.422, "RPBE": -1.556}, {"member": "W(110)", "r²SCAN+rVV10": -1.996, "PBEsol": -1.868, "RPBE": -1.175}, {"member": "W(211)", "note": "Its own record lists a doubt.", "PBEsol": -2.334, "r²SCAN+rVV10": -2.454, "RPBE": -1.512}], "agreement": {"margin": 0.02, "all methods": {"on_each_member's_sign": {"agree": 3, "disagree": 0}, "on_each_pair's_order": {"agree": 3, "disagree": 0}}, "PBEsol against r²SCAN+rVV10": {"on_each_member's_sign": {"agree": 3, "disagree": 0}, "on_each_pair's_order": {"agree": 3, "disagree": 0}, "mean_difference": 0.123, "mean_absolute_difference_as_percent_of_the_mean_size": 5.3, "mean_absolute_difference_in_changes_between_members_as_percent_of_their_mean_size": 1.5}, "RPBE against r²SCAN+rVV10": {"on_each_member's_sign": {"agree": 3, "disagree": 0}, "on_each_pair's_order": {"agree": 3, "disagree": 0}, "mean_difference": 0.917, "mean_absolute_difference_as_percent_of_the_mean_size": 39.3, "mean_absolute_difference_in_changes_between_members_as_percent_of_their_mean_size": 30.5}}}]}